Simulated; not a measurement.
{"formula": "CaV2O6", "space_group": "C2/m", "property": "point defect", "of": {"defect": "Si on V's site"}, "method": {"name": "HSE06 supercell at one k-point, with the atoms held where r²SCAN left them after a search in PBEsol, and corrected for its size", "program": "VASP 6.6.1, with our DFT code for the band gap and the permittivities, and pydefect 0.10.1 for the correction", "known_error": "Only two deep acceptors' levels were checked, which were 0.06 and 0.13 eV deeper than measured."}, "notes": ["Charges from +1 to −1 were calculated, in a supercell of 54 atoms whose images lie 9.5 Å apart. There, at one mean-value k-point, away from Γ, VASP relaxed eight defect structures with PBEsol, and then, with r²SCAN, the best at each charge that the defect held. A relaxation stops, often at its first step in the second functional, once it is predicted to gain under 4 meV more in the first or 8 meV in the second, and that gain is counted. One that runs out of steps may have up to 50 meV left. The size correction (after Kumagai and Oba) uses a static permittivity of 7.4 to 17.5 by axis.", "Each charge's spin was chosen in PBEsol, at a k-point that splits degenerate levels, so a higher one may be the true one. Only the nearest neighbours are listed, so longer bonds may be left out.", "In such a compound of V, HSE06's gap may be too wide as well as too narrow, and the levels' depths err with it.", "The remaining notes are on the crystal's structure and ground state.", "In our tests on thirteen oxides of pentavalent V, the gap in r²SCAN was from 13% narrower than the measured one to 30% wider, and more often wider."], "caution": "Some of these results are doubtful; see the notes after them.", "values": {"host_band_gap_eV": 4.51, "stable_charges": null, "transition_levels": [{"charges": "+1/0", "above_valence_band_eV": null, "below_conduction_band_eV": null}, {"charges": "0/-1", "above_valence_band_eV": 2.28, "below_conduction_band_eV": 2.23}]}, "structure": {"cell": {"a": 10.114, "b": 3.636, "c": 7.131, "beta": 103.5}, "sites": [["Ca", "2a", 0, 0, 0], ["V", "4i", 0.2362, 0, 0.6712], ["O", "4i", 0.0902, 0, 0.7284], ["O", "4i", 0.246, 0, 0.3964], ["O", "4i", 0.3601, 0, 0.874]], "relaxed_in": "r²SCAN", "starting_structure": "a calculated one from the Materials Project"}, "ground_state": {"method": "r²SCAN", "program": "our DFT code", "energy_above_hull_meV_per_atom": 0, "magnetic_order": "none"}, "notes_on_the_results": {"notes": ["VASP then ran HSE06 on three of the defect's structures and on the perfect cell, with the atoms held. Those are the states that were stable in r²SCAN or might become so, and the hybrid hasn't tested any other charge. The valence-band top is the perfect cell's highest level, moved by r²SCAN's step from its k-point to the true top, and the gap of 4.5 eV is HSE06's by our DFT code.", "The study in r²SCAN has these doubts. At a charge of +1, but for the move of the valence-band top to HSE06's, holes are bound hardly more deeply than in the perfect crystal, if at all, and may lie on the host. So that charge isn't counted. Whether a charge more positive than 0 is stable isn't known, since that turns on an energy that this method can't give. The hybrid ran only on its structures, so a level beside a charge of +1 isn't settled here either.", "As the Fermi level rises through the gap, the defect's charge seems to go from +1 to 0, then −1. (+1/0) isn't settled, and came out 0.57 eV above the valence-band top and 3.94 eV below the conduction-band bottom. (0/−1) lies 2.28 eV above the valence-band top and 2.23 eV below the conduction-band bottom.", "Counting from the valence-band top, the study from r²SCAN's energies, in the same gap, has (+1/0) at 0.73 eV; (0/−1) at 2.19 eV. Not all of that study's levels are settled.", "At a charge of −1, it has 5 O at 1.59 to 1.92 Å, where V had 4 O at 1.62 to 1.90 Å. At a charge of 0, with one unpaired electron and 81% of the atoms' spin on one O, it has 5 O at 1.60 to 1.82 Å, where V had 4 O at 1.62 to 1.90 Å. At a charge of +1, with two unpaired electrons and 82% of the atoms' spin on two O, it has 5 O at 1.66 to 1.76 Å, where V had 4 O at 1.62 to 1.90 Å, and lies 0.3 Å off the site.", "At a charge of +1, HSE06 leaves a force of 1.6 eV/Å, net of any in the perfect cell, on an atom, so that state might gain up to some tenths of an eV by relaxing.", "The remaining notes are on the crystal's structure and ground state.", "Only estimates put some other structures of this formula higher, so one may still be lower. They rest partly on stored DFT results in our DFT code's r²SCAN and our DFT code's r²SCAN+rVV10, shifted by a fit to the scale of our DFT code's r²SCAN, and partly on a structure that a learned potential relaxed, and DFT didn't."]}, "run_times": {"this_property": ["Our DFT code, r²SCAN single point (9 atoms, 100 k-points): 4 s on 4 vCPUs (AMD EPYC 9R45).", "Our DFT code, HSE06 single point with band energies (9 atoms, 50 k-points, bands at 4 k-points): 35 s on 16 vCPUs (AMD EPYC).", "Our DFT code, r²SCAN single point with band energies (9 atoms, 162 k-points, bands at 4 k-points): 9 s on 4 vCPUs (AMD EPYC).", "Our DFT code, r²SCAN DFPT Γ-point phonons, permittivity and Born charges with their ground state (9 atoms, 100 k-points, 100-point k-mesh for the density and further k-points of its own for the field's response): 62 s on 4 vCPUs (Intel Xeon Platinum 8488C).", "pydefect, finite-size charge corrections, 9 runs: 2 to 3 s each on 4 vCPUs (AMD EPYC), summing to 20 s.", "Its runs, timed or not, include those on the perfect crystal, and the semilocal search for the defect's structures."]}}